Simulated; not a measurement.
{"formula": "Ni3TeO6", "space_group": "R3", "property": "relaxed structure and ground state", "method": {"name": "PBE+U (U = 6.2 eV on Ni)", "program": "dft", "in_general": "The crystal is relaxed with density functional theory in a plane-wave PAW code, using PBE+U, with spin. That is PBE, a GGA functional, with Dudarev's U of 2.4 eV on V, 2.8 eV on Cr, 3.9 eV on Mn, 3.5 eV on Fe, 3.32 eV on Co, 6.2 eV on Ni, 4.38 eV on Mo and 6.2 eV on W. DFT starts from a learned potential's guess (PET-MAD or PET-OMat) where that lies near the starting structure, and from the starting structure too where the guess goes far. A few collinear magnetic orders are tried wherever a moment survives, and the relaxation keeps the starting symmetry unless such an order, or an order of the orbitals, lowers it. All this is at 0 K, for perfectly ordered crystals, without zero-point energy, spin–orbit coupling or long-range dispersion forces. Each U acts on the metal's d orbitals, made orthogonal to its neighbours' orbitals. The values are those that Wang et al. use (2021, Sci. Rep. 11, 15496), but we refitted V's, Cr's and Fe's to measured enthalpies, since theirs act on other orbitals and are too strong on these. With a U the d electrons can settle in several states. So where a magnetic ion's electrons have a choice of orbitals, or a magnet has little or no gap, the DFT code searches for the lowest state within the cell. Where its orbitals have less symmetry than the crystal, the atoms are free to follow.", "caveats": ["The reference energies of O₂, F₂, Cl₂ and each metal with a U, and most values of U, were fitted to measured formation enthalpies, which may have included this crystal's."]}, "values": {"volume_Å3_per_atom": 10.95, "density_g_per_cm3": 6.06, "formation_energy_eV_per_atom": -1.282, "band_gap_eV": 1.83, "least_direct_gap_eV": 1.92, "magnetic_order": "ferrimagnetic", "net_spin_moment_μB_per_formula_unit": 2.0, "largest_atomic_spin_moment_μB": 1.72}, "structure": {"cell": {"a": 5.198, "c": 14.036}, "sites": [["Ni", "3a", 0, 0, 0], ["Ni", "3a", 0, 0, 0.2043], ["Ni", "3a", 0, 0, 0.4932], ["Te", "3a", 0, 0, 0.694], ["O", "9b", 0.0307, 0.6913, 0.7634], ["O", "9b", 0.0411, 0.3721, 0.2692]], "relaxed_in": "PBE+U (U = 6.2 eV on Ni)", "starting_structure": "a measured one from the Crystallography Open Database", "before_relaxation": {"space_group": "R3", "cell": {"a": 5.109, "c": 13.767}, "sites": [["Ni", "3a", 0, 0, 0], ["Ni", "3a", 0, 0, 0.2017], ["Ni", "3a", 0, 0, 0.4939], ["Te", "3a", 0, 0, 0.6958], ["O", "9b", 0.032, 0.6917, 0.7659], ["O", "9b", 0.04, 0.3702, 0.2718]]}}, "measured": ["Measured at 292 K: a = 5.109 Å and c = 13.767 Å (Becker and Berger, Acta Crystallographica E, 2006; COD 2211031). The relaxed volume is 5.5% larger. In the measured cell, the relaxed fractional coordinates put every atom within 0.06 Å of its measured place."], "notes_on_the_results": {"notes": ["Relaxed Ni₃TeO₆: space group R3, 10 atoms in the primitive cell, 10.95 Å³ per atom, 6.06 g/cm³", "Neighbours: Ni1 has 6 O (3 at 2.06 and 3 at 2.13 Å) [NiO₆ octahedron, angles 81 to 102°]. Ni2 has 6 O (3 at 2.05 and 3 at 2.23 Å) [NiO₆ octahedron, angles 79 to 102°]. Ni3 has 6 O (3 at 2.08 and 3 at 2.16 Å) [NiO₆ octahedron, angles 75 to 103°]. Te has 6 O (3 at 1.95 and 3 at 1.99 Å) [TeO₆ octahedron, angles 83 to 97°]. O1 has 1 Te at 1.95 Å and 3 Ni (1 at 2.08, 1 at 2.13 and 1 at 2.23 Å). O2 has 1 Te at 1.99 Å and 3 Ni (1 at 2.05, 1 at 2.06 and 1 at 2.16 Å). The shortest Ni–Ni distance is 2.87 Å.", "Formation energy: −1.282 eV per atom, from Ni's fitted energy, trigonal Te (space group P3_121) and O₂'s fitted energy.", "Magnetism: ferrimagnetic, with a net moment of 2.00 μB per formula unit (μ₀M = 0.213 T). Spins are opposed in all of the Ni1–Ni2 pairs at 2.87 Å and in none of the Ni2–Ni3 pairs at 3.07 Å. The moments within atomic spheres, whose radii are about 0.4 of each atom's shortest bond and so grow with it, are Ni1 −1.69, Ni2 1.72, Ni3 1.70, O2 0.04 μB.", "This is the lowest state found from 17 collinear starts. On the structure relaxed from parallel spins, rougher runs with fewer k-points give the states these energies in meV per Ni, by the share of pairs that are opposed: this order (all of Ni1–Ni2 at 2.87 Å, none of Ni2–Ni3 at 3.07 Å, all of Ni1–Ni2 at 3.50 Å and all of Ni1–Ni3 at 3.87 Å), −11.1; none of Ni1–Ni2 at 2.87 Å, none of Ni2–Ni3 at 3.07 Å, all of Ni1–Ni2 at 3.50 Å and all of Ni1–Ni3 at 3.87 Å, −10.7; none of Ni1–Ni2 at 2.87 Å, all of Ni2–Ni3 at 3.07 Å, none of Ni1–Ni2 at 3.50 Å and all of Ni1–Ni3 at 3.87 Å, −8.6; parallel, 0. With each relaxed and with the full k-points, this state lies 11.5 meV per Ni below parallel spins. The list leaves out further states, from −8.0 up.", "Occupations of the d shells' natural orbitals, out of 1 for each spin, with U = 6.2 eV on Ni: Ni1, majority 1.00 × 5 and minority 1.00 × 3, 0.14 × 2; Ni2, majority 1.00 × 3, 0.99 × 2 and minority 1.00 × 3, 0.12 × 2; Ni3, majority 1.00 × 5 and minority 1.00 × 3, 0.13 × 2.", "Band gap (PBE+U): 1.83 eV, indirect, from a point near k = (0.33, 0.25, 0.62) to Γ. Both edges belong to the majority spin. The least direct gap within one spin is 1.92 eV, at Γ. Here k is in the reciprocal axes of the conventional cell."]}, "run_times": {"this_calculation": ["PBE+U single point, 20 runs (spin-polarised): from 8 s (10 atoms, 4×4×4 k-mesh, light settings) to 33 s (10 atoms, 7×7×7 k-mesh) on 4 vCPUs (Intel Xeon), summing to 7.0 min.", "PBE+U single point (20 atoms, 196 k-points, spin-polarised): 11 s on 16 vCPUs (AMD EPYC).", "PBE+U relaxation (10 atoms, 98 k-points, spin-polarised, 6 steps): 22 s on 4 vCPUs (Intel Xeon).", "PBE+U relaxation (10 atoms, 392 k-points, spin-polarised, 6 steps): 10 s on 16 vCPUs (AMD EPYC).", "PBE+U single point (10 atoms, 4×4×4 k-mesh, light settings): 8 s on 4 vCPUs (Intel Xeon).", "PBE+U single point with band energies (10 atoms, 392 k-points, bands at 92 k-points, spin-polarised): 12 s on 16 vCPUs (AMD EPYC).", "PBE+U single point with band energies, 2 runs (10 atoms, 392 k-points, spin-polarised): 23 s (bands at 7 k-points) and 27 s (bands at 25 k-points) on 4 vCPUs (Intel Xeon).", "Together these used 42 vCPU-minutes."]}}